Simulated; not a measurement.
{"formula": "MgFeAlCr3O8", "space_group": "P1", "property": "altermagnetism and spin splitting", "method": {"name": "r²SCAN+U (U = 2.5 eV on Fe and 1 eV on Cr)", "program": "dft", "known_error": "Its classing of a given order agreed with a second analysis for all 137 antiferromagnets in our tests, so it is as sure as the calculated order and structure."}, "notes": ["These values belong to the calculated collinear order, which may well not be the real one, and another order would have others.", "The remaining notes are on the crystal's structure and ground state.", "In our tests on oxides, the gap in r²SCAN with a U missed measured ones by 0.5 eV on average, and was about as often too wide as too narrow.", "r²SCAN+U can choose the wrong magnetic order, or give one to a crystal that really has none.", "With a U, an order of the d orbitals can distort a crystal far more than it really does."], "caution": "The crystal's structure or ground state is in some doubt; see the notes after the results.", "values": {"is_altermagnet": false, "largest_spin_moment_within_a_sphere_μB": 3.31}, "structure": {"cell": {"a": 5.839, "b": 5.862, "c": 5.866, "alpha": 60.04, "beta": 60.52, "gamma": 89.72}, "sites": [["Mg", "1a", 0, 0, 0], ["Fe", "1a", 0.2434, 0.7534, 0.499], ["Al", "1a", 0.6239, 0.3755, 0.2494], ["Cr", "1a", 0.1236, 0.3758, 0.2487], ["Cr", "1a", 0.6241, 0.8767, 0.7475], ["Cr", "1a", 0.6258, 0.374, 0.746], ["O", "1a", 0.3842, 0.611, 0.777], ["O", "1a", 0.3951, 0.611, 0.2221], ["O", "1a", 0.3972, 0.1678, 0.2205], ["O", "1a", 0.4101, 0.1461, 0.7083], ["O", "1a", 0.8322, 0.603, 0.7901], ["O", "1a", 0.8539, 0.5895, 0.2683], ["O", "1a", 0.8551, 0.1419, 0.2699], ["O", "1a", 0.868, 0.1361, 0.7221]], "relaxed_in": "r²SCAN+U (U = 2.5 eV on Fe and 1 eV on Cr)", "starting_structure": "a calculated one from the Materials Project"}, "ground_state": {"method": "r²SCAN+U", "program": "dft", "energy_above_hull_meV_per_atom": 4, "magnetic_order": "antiferromagnetic"}, "notes_on_the_results": {"notes": ["In the calculated order, spins are opposed in all of the Cr2–Cr3 pairs at 2.91 Å and in all of the Cr1–Cr3 pairs at 2.93 Å. An element's sites are numbered as they come in the structure. The real crystal's pattern can be another.", "It isn't an altermagnet, since a translation takes one spin's atoms to the other's, which makes the two spins' bands the same at every k-point. None of the orders that were searched is one.", "The remaining notes are on the crystal's structure and ground state.", "The crystal's structure is within 0.1 Å of space group R3m.", "The crystal's relaxation began in space group R3m with 14 atoms in the primitive cell, and didn't keep that symmetry.", "In rougher runs, whose k-points may differ, another magnetic order lies only 1.9 meV per Fe or Cr atom above the one that is given, and has a gap in r²SCAN+U that is about 0.3 eV narrower."]}}